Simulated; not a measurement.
{"formula": "SnGeO4", "space_group": "Cmmm", "property": "vacancy", "of": {"defect": "O vacancy", "site": ["O", "4h", 0.2084, 0, 0.5], "charge": 0}, "method": {"name": "r²SCAN supercell, relaxed in a fixed cell", "program": "dft", "known_error": "In 25 pure metals the vacancy's energy was 0.3 eV from the measured one on average and up to 1.1 eV off, and O's in twelve oxides 0.8 eV and up to 1.9; no alloy or metallic compound was checked, and of magnetic compounds only two oxides, whose O vacancies were 0.3 and 0.9 eV too high."}, "notes": ["It is in a supercell of 96 atoms that repeats every 11.0 Å.", "In the compound the chemical potential of O is at most its element's, and wherever it is lower, the vacancy costs less by as much.", "Only the neutral defect was calculated, though in a crystal with a gap a charged one may cost less.", "An element's sites are numbered in the order in which the structure lists them.", "The values leave out spin–orbit coupling.", "The remaining notes are on the crystal's structure and ground state.", "The gap of an oxide of Zn, Cd, In or tetravalent Sn in r²SCAN is often half the real one."], "values": {"formation_energy_with_its_atom_put_in_its_element_eV": 4.17, "the_same_with_no_atom_moved_eV": 4.62, "element_as": "O₂ molecules", "change_of_net_moment_muB": 0.0}, "structure": {"cell": {"a": 6.428, "b": 6.544, "c": 3.043}, "sites": [["Sn", "2a", 0, 0, 0], ["Ge", "2c", 0.5, 0, 0.5], ["O", "4h", 0.2084, 0, 0.5], ["O", "4i", 0, 0.3166, 0]], "relaxed_in": "r²SCAN", "starting_structure": "a calculated one from the Open Quantum Materials Database"}, "ground_state": {"method": "r²SCAN", "program": "dft", "energy_above_hull_meV_per_atom": 51, "magnetic_order": "none"}, "notes_on_the_results": {"notes": ["Of the sites that DFT relaxed, the cheapest is O1.", "Relaxing moves the nearest atoms: 1 Ge by 0.17 Å outwards; 2 Sn by 0.15 Å inwards.", "The crystal's gap in r²SCAN is 1.83 eV, and the vacancy leaves 2.0 electrons in it, about 0.8 eV above the valence band (from 0.5 to 0.9 eV in this cell).", "A learned potential (PET-OMat) gave DFT its first guesses, and found no other low minimum by pushing the atoms around this vacancy. Also relaxed: O2, 0.36 eV higher (its largest move is Sn's 0.71 Å, its shortest new contact is Ge–Sn at 3.13 Å and its highest filled level lies about 0.6 eV above the valence band).", "The remaining notes are on the crystal's structure and ground state.", "The crystal's relaxation began in space group P2/m with 6 atoms in the primitive cell, and ended within 0.03 Å of the higher symmetry of space group Cmmm."]}, "run_times": {"this_property": ["The learned potential PET-OMat, relaxations of a supercell with a vacancy (95 atoms, 2 defect positions): 57 s on 16 vCPUs (Intel Xeon).", "r²SCAN relaxation in a fixed cell, 4 runs (9 k-points): from 41 s (95 atoms, 5 steps) to 74 s (95 atoms, 11 steps) on 16 vCPUs (AMD EPYC), summing to 3.7 min.", "r²SCAN single point, 9 runs (95 atoms): from 25 s (9 k-points) to 63 s (9 k-points, spin-polarised) on 16 vCPUs (AMD EPYC), summing to 7.0 min.", "r²SCAN single point, 2 runs (6 atoms): 6 s (144 k-points) and 8 s (256 k-points) on 4 vCPUs (AMD EPYC).", "Together these used 3.1 vCPU-hours.", "Its runs, timed or not, include those on the perfect crystal, but not any shared ones behind its element's energy."]}}